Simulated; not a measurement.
{"formula": "Zr2NbAl2", "space_group": "P4/mbm", "property": "magnetic moments under pressure", "method": {"name": "r²SCAN, from cells of slightly less and more volume with the shape and atoms relaxed, at 0 K", "program": "dft", "known_error": "In our tests of r²SCAN on three strongly magnetic metals, the net moment's fall with pressure was within 12% of the measured one in two of them, but three times too small in YFe₂, and in 29 crystals whose d ln m/d ln V was 1 or more, another meta-GGA found no magnetic order in half, and typically differed by a factor of two in the rest."}, "notes": ["The remaining notes are on the crystal's structure and ground state.", "r²SCAN can give a metal moments that are too large, or that the real one lacks, and can choose the wrong order."], "structure": {"cell": {"a": 7.266, "c": 3.711}, "sites": [["Zr", "4g", 0.1763, 0.6763, 0], ["Nb", "2b", 0, 0, 0.5], ["Al", "4h", 0.3752, 0.8752, 0.5]], "relaxed_in": "r²SCAN", "starting_structure": "a calculated one from the Alexandria database"}, "values": {"log_moment_slope_with_log_volume": 6.61, "hydrostatic_bulk_modulus_GPa": 116}, "ground_state": {"method": "r²SCAN", "program": "dft", "energy_above_hull_meV_per_atom": 113, "magnetic_order": "antiferromagnetic"}, "notes_on_the_results": {"notes": ["With 2% less and more volume (steps of 0.02 in ln V), and the shape and atoms relaxed, in the same magnetic order, the pressure changes by +2.41 and −2.23 GPa, which is a bulk modulus of 116 GPa. Each 1% of volume changes a by 0.30% and c by 0.40%.", "The integral of the spin density's size, which is 0.29 μB per atom, changes by −13.98% when squeezed and by +12.47% when stretched, so d ln m/d ln V is 6.61."]}, "run_times": {"this_property": ["r²SCAN relaxation in a fixed cell, 5 runs (20 atoms, 250 k-points, spin-polarised): from 25 s to 87 s (both of those: 3 steps) on 16 vCPUs, summing to 5.1 min."]}}